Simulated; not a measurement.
{"formula": "Ba2Ag2TeSe2", "space_group": "C2/m", "property": "refractive index and optical absorption", "method": {"name": "r²SCAN+rVV10 by independent particles, moved to HSE06's gap, without excitons, local fields, phonons or spin–orbit coupling", "program": "dft", "known_error": "In our tests on 54 crystals with direct gaps over 1.2 eV, it missed the refractive index measured below the gap by 3% on average, while Abbe numbers were about a quarter too high, and absorption near the edge was often only half the measured."}, "notes": ["If p, d or f levels of Te form a band edge, spin–orbit coupling mixes them, which can shrink the spread between polarisations.", "The onsets share the error of HSE06's gap. In our tests on 80 compounds of Cu or Ag, HSE06 missed the measured gap by 0.35 eV on average, and was usually too narrow.", "The remaining notes are on the crystal's structure and ground state.", "r²SCAN+rVV10 puts Cu's and Ag's filled d levels too high, so such a compound's gap is typically 0.6 to 1.1 eV too narrow, and can close.", "With spin–orbit coupling a gap in r²SCAN+rVV10 is usually too narrow, so it needn't be nearer the real one than the gap without."], "caution": "Some of these results are doubtful; see the notes after them.", "values": {"refractive_index_at_long_wavelengths": 2.57, "electronic_permittivity": 6.62, "refractive_index_at_589_nm": 2.94, "refractive_index_at_589_nm_by_polarisation": {"at 42° from a": 2.81, "along b": 2.87, "at 23° from c": 3.13}, "birefringence_at_long_wavelengths": 0.172, "birefringence_at_589_nm": 0.312, "abbe_number": null, "onset_of_direct_absorption_at_1_per_μm_eV": 1.81, "onset_above_band_gap_eV": 0.1, "onset_of_direct_absorption_at_10_per_μm_eV": 2.59, "direct_absorption_at_589_nm_per_μm": 2.8, "efficiency_of_an_ideal_solar_cell_0.5_μm_thick_by_direct_absorption_percent": 25.1}, "structure": {"cell": {"a": 15.677, "b": 4.638, "c": 6.456, "beta": 109.03}, "sites": [["Ag", "4i", 0.0894, 0, 0.6792], ["Ba", "4i", 0.3338, 0, 0.8123], ["Te", "2a", 0, 0, 0], ["Se", "4i", 0.3255, 0, 0.3102]], "relaxed_in": "r²SCAN+rVV10", "starting_structure": "a calculated one from the Alexandria database"}, "ground_state": {"method": "r²SCAN+rVV10", "program": "dft", "energy_above_hull_meV_per_atom": 108, "magnetic_order": "none"}, "notes_on_the_results": {"notes": ["Every transition is moved up by 0.46 eV, which makes the least direct gap 1.71 eV, as in HSE06. That is also its band gap.", "The transition across r²SCAN+rVV10's least direct gap, at Γ, is allowed: its Kane energy 2|p|²/m is 1.47 eV, as a mean over polarisations. Another strong transition lies only 0.09 eV higher, and isn't counted.", "Some polarisation reaches 1 per μm at 1.73 eV, and at 2.34 eV all of them do, a spread of 0.61 eV. The first polarisation lies along b and the last at 39° from c, 90° apart.", "Up to 9 eV, the mean ε₂, smoothed by 0.1 eV, has peaks of 7.6 at 3.8 eV and 6.4 at 7.0 eV.", "Light of 589 nm lies above the direct gap, so the index there is the real part of a complex one, which we haven't tested and which can change fast with the wavelength. The mean index rises by 0.3530 from 656 to 486 nm, for an Abbe number of 5.5, which doesn't count, since the crystal absorbs at or near those wavelengths.", "Sunlight (AM1.5G) offers 22.2 mA/cm² above the band gap of 1.71 eV, of which a film 500 nm thick on a mirror, with no reflection at its front, absorbs 19.3. With only the radiative loss of a perfect absorber with that gap, a film's efficiency would be 25.1%.", "Spin–orbit coupling, which is left out, narrows the least direct gap by 0.13 eV, and may move the onsets by as much."]}, "run_times": {"this_property": ["HSE06 single point with band energies (7 atoms, 72 k-points, bands at 3 k-points): 21 s on 16 vCPUs (AMD EPYC).", "r²SCAN+rVV10 single point with independent-particle optics (7 atoms, 72 k-points, 102 bands, k·p interpolation between the k-points): 45 s on 4 vCPUs (AMD EPYC).", "r²SCAN+rVV10 single point with independent-particle optics (7 atoms, 72 k-points, 1 k-point for the optics, 22 empty bands): 25 s on 4 vCPUs (AMD EPYC).", "Together these used 10 vCPU-minutes."]}}